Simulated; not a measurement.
{"formula": "TaNbO5", "space_group": "Cc", "property": "Seebeck coefficient against doping and temperature", "of": {"carriers": "electrons"}, "method": {"name": "Boltzmann equation at a constant relaxation time, on r²SCAN's bands with spin–orbit coupling", "program": "The DFT code and BoltzTraP2 26.3.1", "known_error": "In our only tests with gaps over 1 eV in r²SCAN, on three oxides and TiCoSb, whose gaps reach 2.2 eV, it fell short of all 14 measured coefficients, typically by a third."}, "notes": ["BoltzTraP2 interpolated the bands from 268 k-points that symmetry leaves distinct, and misses further points near the edges by about 1 meV.", "Each mass is that of one parabolic band with as many electrons and the same conductivity or Seebeck coefficient.", "The values without an axis are for grains of all orientations side by side. In so low a symmetry the axes are the conductivity's principal ones, which are found anew at each doping and temperature.", "While one sign of carrier conducts, the coefficient depends on how the relaxation time changes with energy, and not on its length. The second set of values has scattering in proportion to the density of states, which in doped crystals missed measurements by more, nearly always falling short, and sometimes had the wrong sign.", "The highest power factor is sought among the dopings of 10¹⁷ to 10²¹ per cm³ that give the coefficient the carriers' own sign, and leave the Fermi level within 0.5 eV of the gap.", "Doping only moves the Fermi level in the static crystal's bands, which is crude at 10²¹ per cm³. Phonon drag and polarons are left out, and whether the crystal can be so doped or so heated isn't calculated.", "The remaining notes are on the crystal's structure and ground state.", "Another structure of this formula, one from our own calculations in space group P-1, lies 47 meV per atom below the crystal.", "In a wide-gap oxide of Ti, V, Nb, Ta, Mo or W, the gap in r²SCAN is typically 0 to 15% below the measured edge of absorption, by our tests."], "values": {"net_doping_per_cm3": [1e+18, 1e+19, 1e+20, 1e+21], "seebeck_coefficient_microvolt_per_K": {"300 K": [-543, -346, -165, -63], "600 K": [-658, -460, -269, -117], "900 K": [-733, -535, -340, -164]}, "seebeck_coefficient_with_scattering_by_density_of_states_microvolt_per_K": {"300 K": [-483, -287, -108, 32], "600 K": [-578, -380, -187, -17], "900 K": [-646, -448, -252, -68]}, "seebeck_coefficient_by_axis_microvolt_per_K": {"best conducting": {"300 K": [-543, -347, -165, -55], "600 K": [-652, -454, -262, -102], "900 K": [-718, -520, -324, -143]}, "second": {"300 K": [-538, -342, -158, -67], "600 K": [-660, -462, -273, -135], "900 K": [-754, -556, -362, -194]}, "third": {"300 K": [-550, -353, -174, -108], "600 K": [-698, -500, -311, -165], "900 K": [-780, -582, -386, -207]}}, "conductivity_over_relaxation_time_1e18_per_ohm_m_s": {"300 K": [0.025, 0.25, 2.3, 14], "600 K": [0.017, 0.17, 1.6, 11], "900 K": [0.011, 0.11, 1.0, 7.9]}, "conductivity_over_relaxation_time_by_axis_1e18_per_ohm_m_s": {"best conducting": {"300 K": [0.053, 0.53, 5.0, 30], "600 K": [0.036, 0.36, 3.4, 22], "900 K": [0.021, 0.21, 2.0, 15]}, "second": {"300 K": [0.014, 0.14, 1.3, 7.4], "600 K": [0.0096, 0.096, 0.9, 6.1], "900 K": [0.0063, 0.063, 0.61, 4.9]}, "third": {"300 K": [0.0066, 0.066, 0.63, 5.2], "600 K": [0.0054, 0.054, 0.52, 4.4], "900 K": [0.0041, 0.041, 0.41, 3.6]}}, "fermi_level_above_the_conduction_band_bottom_eV": {"300 K": [-0.1, -0.04, 0.04, 0.17], "600 K": [-0.27, -0.15, -0.03, 0.13], "900 K": [-0.48, -0.31, -0.12, 0.07]}, "conductivity_mass_in_electron_masses": {"300 K": [1.1, 1.1, 1.2, 2.0], "600 K": [1.7, 1.7, 1.8, 2.6], "900 K": [2.7, 2.7, 2.8, 3.6]}, "seebeck_mass_in_electron_masses": {"300 K": [1.5, 1.5, 1.5, 2.2], "600 K": [1.8, 1.8, 1.8, 2.2], "900 K": [2.1, 2.1, 2.2, 2.3]}, "highest_power_factor_over_relaxation_time_1e10_W_per_m_K2_s": {"300 K": 6.5, "600 K": 16, "900 K": 21}, "doping_at_that_power_factor_per_cm3": {"300 K": 2e+20, "600 K": 5e+20, "900 K": 9e+20}, "seebeck_coefficient_at_that_power_factor_microvolt_per_K": {"300 K": -137, "600 K": -156, "900 K": -174}, "gap_of_these_bands_eV": 3.31}, "structure": {"cell": {"a": 8.301, "b": 6.425, "c": 7.726, "beta": 117.77}, "sites": [["Ta", "4a", 0, 0.0145, 0], ["Nb", "4a", 0.0032, 0.4426, 0.3179], ["O", "4a", 0.0026, 0.0965, 0.2367], ["O", "4a", 0.0305, 0.2961, 0.9322], ["O", "4a", 0.2405, 0.4505, 0.3386], ["O", "4a", 0.2679, 0.0347, 0.6163], ["O", "4a", 0.4852, 0.2049, 0.0181]], "relaxed_in": "r²SCAN", "starting_structure": "a calculated one from the Alexandria database"}, "ground_state": {"method": "r²SCAN", "program": "dft", "energy_above_hull_meV_per_atom": 50, "magnetic_order": "none"}, "notes_on_the_results": {"notes": ["The bands have a gap of 3.31 eV, against a gap of 3.31 eV without spin–orbit coupling.", "Within 0.3 eV of their bottom, the conduction bands have minima at Γ (one valley), at a point near k = (0, 0.71, 0) (2 valleys, in one spin–orbit branch, 0.18 eV higher) and at a point near k = (0.01, 0.27, 0) (2 valleys, in one spin–orbit branch, 0.25 eV higher). Here k is in the reciprocal axes of the conventional cell. Valleys with a barrier of under 15 meV between them count as one. Where the coupling parts the spins, a valley that is named for a point may lie beside it."]}, "run_times": {"this_property": ["r²SCAN+SOC single point with band energies, 3 runs (14 atoms, 60 k-points): from 24 s (bands at 68 k-points) to 69 s (bands at 160 k-points) on 16 vCPUs (Intel Xeon), summing to 2.0 min.", "BoltzTraP2, band interpolation and Boltzmann transport (14 atoms, 26 bands, 268 irreducible k-points): 11 s on 4 vCPUs (AMD EPYC).", "BoltzTraP2, band interpolation and search for valleys (14 atoms, 26 bands, 268 irreducible k-points): 5 s on 4 vCPUs (AMD EPYC).", "Together these used 34 vCPU-minutes."]}}